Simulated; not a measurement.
{"step": "Ti(N(CH3)2)2Cl2* → Ti(CH3NCH2)(N(CH3)2)Cl2* + H*", "covered_by": "H*, 9 in the cell, or 6.6 a nm²", "face": "γ-TiAl(110)", "about": "Part of a network of reactions for the thermal atomic layer deposition of TiAl on itself. The slab was cut from the crystal at rev-vdW-DF2's lattice (a = 2.808, c = 4.064 Å), and is 8.4 Å thick, with its lowest 57% of atoms held and Al outermost. Its indices are those of the usual four-atom cell, whose a is √2 times that one. In rev-vdW-DF2 it had the lowest surface energy, by only 1 to 3%, of 8 endings of 5 low-index faces that aren't polar, each in its smallest cell, at chemical potentials midway between those of the film's equilibria with its two neighbouring solids. In rev-vdW-DF2's tests of this slab with Cl, CO and an adatom, a finer k-mesh than the energies' moved an energy of adsorption by up to 0.02 eV (1.3%), a wider cell (where the site was the same) by 0.02 eV (1.4%), and more held layers by 0.09 eV (6.0%), where the percentages are of those energies' mean size. The film is taken to be this form of the crystal, though it may grow in another, or be amorphous. The clean slab has no moment in rev-vdW-DF2, but r²SCAN+rVV10 has a magnetic state that is 5 meV an atom lower, which isn't used.", "method": "Plane-wave PAW DFT in our DFT code. rev-vdW-DF2 made the structures and vibrations, from starts that learned potentials proposed, and r²SCAN+rVV10, optB88-vdW and RPBE are single points on those structures. optB88-vdW is close kin to rev-vdW-DF2, so their agreement shows little. RPBE has no dispersion, so it binds large fragments too weakly, to the slab and to each other. A star marks what is adsorbed. Energies are electronic, with no zero-point energy unless they say so. PET-MAD ran with D3 dispersion. The slab is Al48Ti36, with its lowest 48 atoms held, in a cell of 1.37 nm² by 25 Å, with a dipole correction. Its k-mesh is 2×2 shifted for structures and 3×3 for energies, which are extrapolated from a Gaussian smearing of 0.2 eV. Each energy had a search for lower electronic states. rev-vdW-DF2's also tested for a magnet, and the other methods have spin only where it found one. In a bond or a structure the slab's atoms are marked (s) and the layer's (l), and z is from the slab's highest atom under the layer alone. Atoms count as bonded within 1.22 times the sum of their covalent radii plus 0.1 Å, and hollows of different stacking aren't told apart. Wavenumbers are with the slab held still, so by the reduced mass the stretch of a bond to one of its atoms is too low, by up to about half where that atom is much the lighter. The layer is held still too, so the stretch of a heavy atom's bond to one of its light atoms can be several times too low. The layer's copies are spectators, and whatever the equation names is added to them. Every structure has that same count, which stay whole on the slab but are arranged anew, and its energy is taken against the layer alone, as its own search arranged it, which needn't be the lowest way. What is added can squeeze the spectators into the rest of a small cell, which can cost more than on a wide face at this coverage. Only a metal atom that is added, bare or in a complex, may bond to spectators, and not if one of its ligands is their like. Any other bond to one counts as another species, and so as another step. Whether such a layer would form, or last at a process's temperature, isn't tested here. Each reactant and product is at its lowest found, in a cell of its own with the whole layer. But Ti(N(CH3)2)2Cl2* was sought by landing the free molecule, so a lower form may lie behind a barrier. A path may pass through such a form, and the values still count from the given one.", "the_layer_alone_in_rev-vdW-DF2": {"copies_by_their_bonds": {"H to 1 Al and 2 Ti": 8, "H to 2 Al and 2 Ti": 1}}, "search": "The learned potential PET-MAD began 18 scans and 40 guesses with the bonds half made, tried tops in 112 further arrangements of the spectators, and refined the lowest. DFT tried 3 of its lowest paths, and a lower one may exist. Moves between sites, of the spectators too, are taken to be faster than the step.", "known_errors": ["Against 15 barriers of small molecules on Ru, Rh, Ir and NiAl, derived from measurements (three are those of functionals that match molecular beams, one of them RPBE), the mean absolute error was 0.41 eV (46% of the mean size) in rev-vdW-DF2, 0.50 (55%) in r²SCAN+rVV10, 0.35 (39%) in optB88-vdW and 0.16 (18%) in RPBE. On average rev-vdW-DF2 put the 7 from the gas 0.56 eV (77%) too low, the 5 splittings on the surface 0.29 eV (31%) too low and the 3 recombinations 0.28 eV (22%) too high. In rev-vdW-DF2, 29 differences between them of over 0.2 eV (0.87 on average) were 58% off, and 86% had the right sign. So rev-vdW-DF2 missed our pass mark (0.2 eV and 25%, with differences under 50% off and 85% right in sign). RPBE met it. Trends between faces are barely tested. No measured case had a halogen, a precursor or a large ligand, or was on Mo or a silicide.", "In all 26 whole reactions that were checked against tabulated enthalpies (of metal halides, carbonyls and RuO₄), all four methods put the way from the gaseous precursor to the film too far uphill, by a mean 1.6 to 1.9 eV a molecule (47% to 57% of the mean size). Their spread doesn't show this error, and how it's shared among the steps is unknown.", "That check is of clean faces. Among spectators only two values were checked, water's binding among O on Ru and CO's barrier to burning among O on Rh (with 0.44 of a layer, against the measured 0.5), and the mean absolute error was 0.18 eV (20% of the mean size) in rev-vdW-DF2, 0.33 (37%) in r²SCAN+rVV10, 0.18 (21%) in optB88-vdW and 0.27 (30%) in RPBE. These are too few for a pass.", "A lower arrangement may exist. A fragment that is no step's reactant has seldom had such a start.", "Of 161 random states and tops on covered faces, a search twice as long from another seed found one lower by over 0.1 eV for 29 (18%), by 1.12 eV at most, and only a higher one for 25. It found one for 1 of the 2 that had none.", "In 14 random cases with no spin in the narrower cells, VASP's r²SCAN+rVV10 gave the saddles' heights over their two ends within 0.008 eV of this program's on average (1.0% of their mean size), and 0.04 eV at worst."], "outcome": "The top is a saddle that was converged on DFT's forces, with a negative curvature along its mode. DFT relaxations from its two sides gave the structures before and after it. Those could stop at 0.05 eV/Å, so either may be a shelf and no true minimum.", "top_above_the_reactants_eV": {"covered": {"rev-vdW-DF2": 1.73, "r²SCAN+rVV10": 1.88, "optB88-vdW": 1.71, "RPBE": 1.76, "range": "0.17 eV, 10% of their mean size (0.17 eV without RPBE)"}, "clean": {"rev-vdW-DF2": 1.35, "r²SCAN+rVV10": 1.41, "optB88-vdW": 1.42, "RPBE": 1.48}}, "top_above_the_free_molecule_eV": {"covered": {"rev-vdW-DF2": -0.88, "r²SCAN+rVV10": -0.97, "optB88-vdW": -1.01, "RPBE": 1.11, "range": "2.12 eV, 214% of their mean size (0.13 eV without RPBE)", "signs": "differ, but only by RPBE's"}, "clean": {"rev-vdW-DF2": -0.97, "r²SCAN+rVV10": -1.1, "optB88-vdW": -0.99, "RPBE": 1.05}}, "rise_of_the_top_from_the_clean_face_eV": {"rev-vdW-DF2": 0.09, "r²SCAN+rVV10": 0.13, "optB88-vdW": -0.03, "RPBE": 0.06, "range": "0.16 eV, of values near zero (0.16 eV without RPBE)", "signs": "too near zero to tell"}, "entrance": "PET-MAD pressed the molecule through the layer onto the slab and lifted it off in several ways, and DFT relaxed only the highest point of the lowest one or two, with the height of its centre held and springs that keep its bonds from stretching far, which can raise it. A point whose layer then moved by over 0.8 Å is passed over, so the easiest way in may be lower. It lay 2.6 Å from the slab, and at -0.61 eV against the free molecule in rev-vdW-DF2. So no clear barrier over the gas was seen, but the potential may hide one further in.", "rates": {"about": "By transition-state theory, at kT/h over the highest in free energy of the top and the two sides, with no tunnelling, diffusion or count of equivalent paths. Where two fragments meet, a constant is per site, and is to be multiplied by both coverages. The adsorbate's atoms vibrate harmonically on a rigid slab, with imaginary modes and those under 50 cm⁻¹ raised to that, which understates the entropy of what is loosely bound. They leave out the layer's own vibrations and the entropy of its arrangements. The products apart have no energy here, so no rise to them is counted.", "°C": [200, 300, 400], "forward": {"rev-vdW-DF2_zero_point_change_to_the_top_eV": -0.2, "rev-vdW-DF2_prefactor_over_the_top_at_300_°C_per_s": "2.6e+13", "log10_rate_constant_per_s": {"rev-vdW-DF2": [-3.0, 0.0, 2.1], "r²SCAN+rVV10": [-4.6, -1.4, 0.9], "optB88-vdW": [-2.8, 0.1, 2.2], "RPBE": [-3.3, -0.3, 1.8], "range": [1.8, 1.5, 1.3], "range_without_RPBE": [1.8, 1.5, 1.3]}}, "from_the_gas": {"about": "Of an ideal gas that is trapped at every collision, and then either leaves or takes this step, on 15 sites a nm². It assumes a free way to where the path begins, which may be a ready hole in the layer, so the real chance may be orders of magnitude lower.", "collisions_per_site_and_s_at_10_Pa": [5600.0, 5100.0, 4700.0], "log10_chance_per_collision_if_the_way_in_is_free": {"rev-vdW-DF2": [0.0, -0.2, -1.0], "r²SCAN+rVV10": [0.0, 0.0, -0.5], "optB88-vdW": [0.0, 0.0, -0.3], "RPBE": [-19.3, -17.3, -15.8], "range": [19.3, 17.3, 15.5], "range_without_RPBE": [0.0, 0.2, 0.7]}}}, "in_rev-vdW-DF2": {"apart": {"Ti(N(CH3)2)2Cl2*": "Ti to 4 Al and 1 Ti; N to 1 Al (×2); Cl to 1 Al (×2)", "H*": "H to 1 Al and 2 Ti"}, "along_the_path": {"before": {"eV_against_the_top_on_the_structures_mesh": -1.63, "parting_C11–H12_Å": 1.11, "bonded": "Ti to 4 Al and 1 Ti; N to 1 Al (×2); Cl to 1 Al (×2)"}, "top": {"eV_against_the_top_on_the_structures_mesh": 0.0, "parting_C11–H12_Å": 2.38, "bonded": "Ti to 4 Al and 1 Ti; N to 1 Al (×2); H to 1 Al; Cl to 1 Al (×2)"}, "after": {"eV_against_the_top_on_the_structures_mesh": -0.91, "parting_C11–H12_Å": 2.79, "bonded": "Ti to 4 Al and 1 Ti; N to 1 Al (×2); C to 1 Al; H to 2 Al; Cl to 1 Al (×2)"}}, "at_the_top": {"bonds_to_the_slab_Å": {"Ti1–Al(s)": [2.8, 2.82, 2.88, 2.89], "Ti1–Ti(s)": [2.88], "N6–Al(s)": [1.96], "H12–Al(s)": [1.64], "N15–Al(s)": [2.1], "Cl20–Al(s)": [2.43], "Cl21–Al(s)": [2.43]}, "own_bonds_Å": {"Ti1–N6": 2.23, "C2–N6": 1.48, "N6–C7": 1.48, "Ti1–N15": 2.34, "C11–N15": 1.35, "N15–C16": 1.49, "Ti1–Cl20": 2.42, "Ti1–Cl21": 2.42}, "bader_charge_e": -2.14, "bader_charges_e": {"Ti1": 1.29, "C2": 0.3, "N6": -1.35, "C7": 0.29, "C11": 0.37, "N15": -1.34, "C16": 0.29, "Cl20": -0.76, "Cl21": -0.76}, "work_function_eV": {"the_layer_alone": 3.94, "with_it": 3.66}, "moment_of_the_cell_μB": 0.41, "wavenumbers_cm-1": "378i 60 78 84 115 128 134 147 154 166 182 185 211 214 220 233 257 264 284 291 305 321 345 409 424 497 513 519 640 782 888 902 1012 1067 1069 1083 1090 1121 1193 1196 1235 1383 1395 1413 1422 1430 1435 1436 1441 1452 1462 1626 2857 2892 2925 2927 2944 2989 3031 3033 3052 3056 3173", "to_the_nearest_spectators_Å": ["H10–H(l) 2.47", "H12–H(l) 2.56", "H14–H(l) 2.58"], "structure_Å": "Ti1 0.00 0.00 1.69; C2 2.88 -1.06 2.83; H3 3.60 -1.90 2.79; H4 3.36 -0.20 2.35; H5 2.69 -0.81 3.88; N6 1.63 -1.45 2.13; C7 1.23 -2.76 2.70; H8 2.08 -3.47 2.66; H9 0.93 -2.65 3.75; H10 0.39 -3.19 2.15; C11 -1.36 2.81 2.47; H12 -2.07 4.93 1.66; H13 -1.93 3.36 3.23; H14 -0.37 3.18 2.21; N15 -1.69 1.53 2.21; C16 -2.98 1.16 2.85; H17 -3.69 2.00 2.78; H18 -3.43 0.29 2.36; H19 -2.82 0.91 3.91; Cl20 -1.64 -1.58 2.49; Cl21 1.56 1.67 2.50; Ti(s) 0.00 0.01 -1.19; Al(s) -1.85 -1.52 0.08; Al(s) 1.86 -1.45 0.18; Al(s) -1.82 1.46 0.11; Al(s) 1.82 1.55 0.09; Al(s) -1.99 4.28 0.16; H(l) 0.29 -4.26 -0.08; H(l) -3.86 4.24 -0.03; H(l) -0.12 4.31 -0.09"}}, "doubts": ["Some of these results are doubtful; see the notes after them."], "notes_on_the_results": {"doubts": ["Ti(N(CH3)2)2Cl2* has a moment, but r²SCAN+rVV10 would make the whole slab a magnet. So that method ran without spin, and its energy includes rev-vdW-DF2's change with spin, of 0.00 eV.", "The top has a moment, but r²SCAN+rVV10 would make the whole slab a magnet. So that method ran without spin, and its energy includes rev-vdW-DF2's change with spin, of -0.00 eV."]}, "run_times": ["a search for a fragment's layers with the learned potential PET-MAD (116 atoms): 2,488 s on 16 vCPUs (AMD EPYC).", "anneals by molecular dynamics, and relaxations with a learned potential, and not DFT (93 atoms): 123 s on one shared H100.", "relaxations with a learned potential, and not DFT (93 atoms): 2 s on one shared H100.", "rev-vdW-DF2 relaxation of a slab in our DFT code, 5 runs (93 atoms): 52 to 91 s each on 16 vCPUs (AMD EPYC, Intel Xeon).", "rev-vdW-DF2 single point on a slab in our DFT code, with a search for lower electronic states, 4 runs (93 to 114 atoms): 21 to 358 s each on 16 vCPUs (AMD EPYC, Intel Xeon).", "a search for a fragment's poses with the learned potential PET-MAD (105 atoms): 1,780 s on 16 vCPUs (AMD EPYC).", "a search for a step's saddles with the learned potential PET-MAD, 2 runs (105 to 114 atoms): 1,109 to 1,548 s each on 16 vCPUs (AMD EPYC).", "a search for a fragment's poses among spectators with the learned potential PET-MAD (114 atoms): 899 s on 16 vCPUs (AMD EPYC).", "rev-vdW-DF2 search for a saddle and its ends in our DFT code, with the learned potential PET-MAD choosing the steps (114 atoms): 2,015 s on 16 vCPUs (AMD EPYC).", "r²SCAN+rVV10 single point on a slab in our DFT code, with a search for lower electronic states, 2 runs (93 to 114 atoms): 265 to 355 s each on 16 vCPUs (Intel Xeon).", "optB88-vdW single point on a slab in our DFT code, with a search for lower electronic states (93 atoms): 55 s on 16 vCPUs (AMD EPYC).", "RPBE single point on a slab in our DFT code, with a search for lower electronic states (93 atoms): 45 s on 16 vCPUs (Intel Xeon).", "rev-vdW-DF2 single point on a slab in our DFT code, with a search for lower electronic states (114 atoms): 436 s on 32 vCPUs (Intel Xeon).", "optB88-vdW single point on a slab in our DFT code, with a search for lower electronic states (114 atoms): 314 s on 32 vCPUs (Intel Xeon).", "RPBE single point on a slab in our DFT code, with a search for lower electronic states (114 atoms): 121 s on 32 vCPUs (AMD EPYC).", "rev-vdW-DF2 force constants of an adsorbate by finite differences in our DFT code, 4 runs (114 atoms): 666 to 1,012 s each on 16 vCPUs (AMD EPYC)."]}